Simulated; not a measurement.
{"capacitor": "A film of tetragonal (P4mm) PbZr₀.₅Ti₀.₅O₃ (001), 16 cation planes thick, ending in (Zr,Ti)O₂ below and PbO above, at the polar bulk's lattice, between Ni-ended NiAl(001) electrodes", "model": "It's a periodic stack at 0 K, which starts as one domain with abrupt, coherent interfaces, though the search may move their outermost anions. One slab of the electrode joins the film's top to the next image's bottom, which shorts the capacitor. The cell's area is 31.8 Å², each plane has 2 of the film's cations, and the electrodes are strained onto it. The alloy is one ordered arrangement, with the same composition in every layer, so its gap can differ from a random alloy's. All but three planes at each face of the film move sideways as one, so in its middle the octahedra can't tilt, nor the film polarise in its plane. Each electrode is centred on the fourfold axis of a simple perovskite's cell, and the stack is held to whatever symmetry it has.", "method": "Plane-wave PAW DFT in VASP 6.6.1 at 520 eV, with 6 irreducible k-points, Gaussian smearing of 0.15 eV and no spin. For each face the learned potential PET-MAD proposed structures, from the registries that keep a simple perovskite's fourfold axis, at one orientation of the electrode. Where it found several low ones, they were ranked by three DFT steps each, in a film of 9 cation planes whose middle was held as in the bulk. The whole stack's atoms and its third cell vector were then relaxed in r²SCAN+rVV10, with PET-MAD proposing the steps. Every other method is a single point on that structure. A barrier is the distance from the Fermi level to the film's band edge, extrapolated to its outermost cations along the straight line of the electrostatic potential at its middle's atoms, whose slope is the field. In a polar (001) fluorite that line is fitted with a tail from each face, which falls to 31% a plane, so its field is the one that the middle would have without the faces' distortions. r²SCAN+rVV10's edges are those of a crystal that repeats the film's middle, on a Γ-centred mesh and without spin–orbit coupling. Each other method's edges are those, moved by its difference from r²SCAN+rVV10 in the bulk. r²SCAN+rVV10, PBEsol, LDA and RPBE, whose gaps are too small, are each self-consistent in the whole stack. The values with HSE06's edges keep r²SCAN+rVV10's potential and Fermi level in the stack. HSE06's shift of the bulk's edges is calculated with the PAW file Pb_d, and everything else with Pb_d_GW. The polarisation is the Berry phase of the crystal that repeats the middle, and the displacement field adds the electrons' response to the film's field, by PBEsol's optical permittivity. A layer's offset is null where it lacks a fifth or more of the bulk's anions. A contact is a pair within 1.2 times the sum of its covalent radii, and isn't a bond where anions lie between two metals.", "known_errors": "These ideal interfaces miss our marks against measured ones, which are rough, oxidised and full of defects. Our 52 barriers with HSE06's edges are a mean of 0.6 eV (28%) off, counting three that we couldn't calculate as wholly wrong, and their changes between electrodes 0.47 eV (94%), with 71% of signs right. In GaN the Fermi level always came out too near the valence band, by up to 1.2 eV. In our own tests, HSE06 in the whole stack differed from its edges alone by a mean of 0.15 eV, and by up to 0.7 (25%). An electrode twice as thick moved two stacks' barriers by up to 0.07 eV (3%), and Quantum ESPRESSO matched VASP's PBEsol barriers to a mean of 0.01 eV (under 1%). The barriers' changes on switching also miss our mark. Eight are a mean of 0.7 eV (130%) from measured ones, which is worse than guessing no change. SrRuO₃'s screening length on BaTiO₃ is 2.1 and 3.4 times two measured ones. An electrode twice as thick moved two stacks' changes by 0.05 eV (14 and 10%). The four built-in voltages that we checked against measurements were a mean of 1.3 V (about 190%) off, and two had the wrong sign. These energies have no measured values to be checked against. Faces of nearly the same energy can have very different barriers, and the search can miss a lower one. Between HfO₂, Hf₀.₅Zr₀.₅O₂ and ZrO₂ on one electrode, beyond the usual shift between those films, 30% of the barriers differed by over 0.25 eV (14% of their mean), and the worst by 2.5 eV, which can reverse the change on switching. So such a difference may come from the face that was found, and not from the film or electrode.", "numerical_checks": {"polarised_upwards": "The relaxation took 7 DFT points, and left a largest force of 0.023 eV/Å. A single point with spin ended with moments of up to 0.38 µB, on Ni, and an energy 0.010 eV a cell lower. A finer k-mesh moves PBEsol's barriers by up to 0.046 eV (1.9% of its gap), and the voltage across the film from -0.611 to -0.665 V (by 9%). Spin moves r²SCAN+rVV10's barriers by up to 0.003 eV (0.1% of its gap), and the voltage across the film from -0.669 to -0.675 V (by 1%).", "polarised_downwards": "The relaxation took 11 DFT points, and left a largest force of 0.013 eV/Å. A single point with spin ended with no moment over 0.05 µB. A finer k-mesh moves PBEsol's barriers by up to 0.040 eV (1.7% of its gap), and the voltage across the film from 1.608 to 1.576 V (by 2%)."}, "doubts": ["Some of these results are doubtful; see the notes after them."], "the_film's_bulk": {"lattice": "stress-free", "atoms_in_its_cell": 10, "that_cell's_r²SCAN+rVV10_edges_A": [5.64, 5.64, 4.257], "angles_deg": [90.0, 90.0, 90.0], "gaps_eV": {"r²SCAN+rVV10": 2.8, "PBEsol": 2.39, "LDA": 2.34, "RPBE": 2.49, "TASK": 3.41, "HSE06": 3.51}, "the_polar_phase's_r²SCAN+rVV10_polarisation_across_the_film_uC_per_cm2": 84.5, "its_PBEsol_optical_permittivity": 6.25}, "the_electrodes": {"crystal": "CsCl-type NiAl", "face": "Ni-ended NiAl(001)", "r²SCAN+rVV10_bulk_a_b_c_A": [2.857, 2.857, 2.857], "principal_strains_to_fit_the_film_percent": [-1.3, -1.3], "atomic_planes": 7, "atoms_in_its_first_plane": {"Ni": 4}}, "on_switching": {"about": "Each electrode starts from one registry in both polarities, but this stack has no rotation axis to hold it, so its faces can slide and distort as they relax. The effective screening length is ε₀ times the barrier's change over the displacement field's, and is negative where that bonding outweighs the imperfect screening.", "the_bottom_electrode": {"electron_barrier_with_the_polarisation_pointing_away_less_towards_it_eV": {"the_methods_agree_in_sign": "yes", "PBEsol_on_a_finer_k-mesh": 1.36, "r²SCAN+rVV10_with_spin": 1.52}}, "the_top_electrode": {"electron_barrier_with_the_polarisation_pointing_away_less_towards_it_eV": {"the_methods_agree_in_sign": "yes", "r²SCAN+rVV10_with_spin": 0.93}}, "built-in_voltage_as_the_top's_electron_barrier_less_the_bottom's_interpolated_to_no_displacement_field_V": {"the_methods_agree_in_sign": "yes"}, "mean_of_the_two_electron_barriers_upwards_less_downwards_eV": {"r²SCAN+rVV10": 0.3, "PBEsol": 0.25, "LDA": 0.23, "RPBE": 0.25, "the_methods_agree_in_sign": "yes"}, "energy_polarised_upwards_less_downwards_J_per_m2": {"r²SCAN+rVV10": -0.7, "PBEsol": -0.6, "LDA": -0.35, "RPBE": -1.28, "the_methods_agree_in_sign": "yes", "PBEsol_on_a_finer_k-mesh": -0.57, "r²SCAN+rVV10_with_spin": -0.7}, "r²SCAN+rVV10_voltage_on_the_top_electrode_that_would_make_both_equally_stable_to_first_order_V": 0.48}, "polarised_upwards": {"outcome": "It stays polar, with 95% of the bulk's polarisation across its middle.", "between_the_outermost_cation_planes_A": 31.87, "barriers_at_the_bottom_and_top_eV": {"HSE06's edges on r²SCAN+rVV10's line-up": {"for_electrons": [1.7, 1.03], "for_holes": [1.82, 2.49]}, "r²SCAN+rVV10": {"for_electrons": [1.39, 0.73], "for_holes": [1.42, 2.09]}, "PBEsol": {"for_electrons": [1.16, 0.55], "for_holes": [1.24, 1.85]}, "LDA": {"for_electrons": [1.12, 0.49], "for_holes": [1.23, 1.86]}, "RPBE": {"for_electrons": [1.2, 0.56], "for_holes": [1.29, 1.93]}, "PBEsol_on_a_finer_k-mesh": {"for_electrons": [1.2, 0.54], "for_holes": [1.2, 1.86]}, "r²SCAN+rVV10_with_spin": {"for_electrons": [1.4, 0.72], "for_holes": [1.42, 2.09]}}, "upward_field_in_the_film_MV_per_cm": {"r²SCAN+rVV10": -2.1, "PBEsol": -1.9, "LDA": -2.0, "RPBE": -2.0}, "r²SCAN+rVV10_in_the_middle": {"upward_polarisation_of_its_structure_at_no_field_uC_per_cm2": 80.2, "upward_displacement_field_uC_per_cm2": 79.0, "strain_across_the_film_percent": -0.3}, "r²SCAN+rVV10_cation_planes_from_the_bottom": {"height_A": [0.0, 2.28, 4.21, 6.53, 8.45, 10.78, 12.69, 15.02, 16.94, 19.27, 21.18, 23.51, 25.42, 27.73, 29.65, 31.87], "cations'_offset_above_their_layer's_anions_A": [0.35, 0.41, 0.34, 0.45, 0.34, 0.45, 0.34, 0.45, 0.34, 0.45, 0.34, 0.45, 0.34, 0.43, 0.36, 0.31], "that_offset_in_the_bulk_A": [0.36, 0.48, 0.36, 0.48, 0.36, 0.48, 0.36, 0.48, 0.36, 0.48, 0.36, 0.48, 0.36, 0.48, 0.36, 0.48], "states_at_the_Fermi_level_per_eV_and_cation": [0.028, 0.004, 0.0011, 0.00019, 4e-05, 1.3e-05, 2.2e-06, 5e-06, 1.9e-06, 3.6e-05, 4.5e-05, 0.00041, 0.00076, 0.0076, 0.018, 0.12], "cations'_mean_Bader_charge_e": [2.38, 1.41, 2.46, 1.4, 2.46, 1.4, 2.46, 1.4, 2.46, 1.4, 2.46, 1.4, 2.46, 1.4, 2.46, 0.92]}, "r²SCAN+rVV10_interfaces": {"bottom": {"outermost_cations_to_the_electrode's_first_plane_A": 2.22, "that_plane's_buckling_A": 0.01, "outermost_non-metals'_heights_beyond_those_cations_A": {"O": [0.34, 0.34, 0.35, 0.35]}, "contacts_from_the_film_to_the_electrode": [{"pair": "O–Ni", "per_nm2": 12.6, "shortest_and_mean_A": [1.87, 1.87]}, {"pair": "Zr–Ni", "per_nm2": 12.6, "shortest_and_mean_A": [2.95, 2.98]}, {"pair": "Ti–Ni", "per_nm2": 12.6, "shortest_and_mean_A": [2.96, 2.99]}, {"pair": "Zr–Al", "per_nm2": 3.1, "shortest_and_mean_A": [3.47, 3.47]}], "Bader_charge_of_the_electrode's_nearer_half_e_per_nm2": 2.72, "outermost_non-metals'_mean_Bader_charges_e": {"O": -1.22}, "search": "Of 8 structures relaxed on PET-MAD, no other was distinct and low enough to try in DFT."}, "top": {"outermost_cations_to_the_electrode's_first_plane_A": 2.22, "that_plane's_buckling_A": 0.39, "outermost_non-metals'_heights_beyond_those_cations_A": {"O": [-0.44, -0.19]}, "contacts_from_the_film_to_the_electrode": [{"pair": "O–Ni", "per_nm2": 3.1, "shortest_and_mean_A": [2.17, 2.17]}, {"pair": "Pb–Ni", "per_nm2": 18.9, "shortest_and_mean_A": [2.46, 2.95]}], "Bader_charge_of_the_electrode's_nearer_half_e_per_nm2": -0.74, "outermost_non-metals'_mean_Bader_charges_e": {"O": -1.22}, "search": "PET-MAD relaxed 8 structures, and DFT tried 2. In J/m² over the chosen one, as the mean of both polarities, they had 0.00, 0.32 in r²SCAN+rVV10, roughly, and 0.00, 0.19 on PET-MAD."}}, "r²SCAN+rVV10_structure": {"formula": "Ti8O48Zr8Pb16Ni16Al12", "cell_A": [[5.64, 0.0, 0.0], [0.0, 5.64, 0.0], [1.41, 1.41, 44.822]], "only_these_atoms_are_printed": "those from 0.7 Å inside the outermost cations' planes to 3.7 Å outside"}}, "polarised_downwards": {"outcome": "It stays polar, with 81% of the bulk's polarisation across its middle.", "between_the_outermost_cation_planes_A": 31.18, "barriers_at_the_bottom_and_top_eV": {"HSE06's edges on r²SCAN+rVV10's line-up": {"for_electrons": [1.95], "for_holes": [3.36, 1.59]}, "r²SCAN+rVV10": {"for_electrons": [-0.12, 1.65], "for_holes": [2.95, 1.18]}, "PBEsol": {"for_electrons": [-0.2, 1.41], "for_holes": [2.62, 1.01]}, "LDA": {"for_electrons": [-0.22, 1.37], "for_holes": [2.59, 0.99]}, "RPBE": {"for_electrons": [-0.19, 1.47], "for_holes": [2.71, 1.05]}, "PBEsol_on_a_finer_k-mesh": {"for_electrons": [-0.16, 1.42], "for_holes": [2.58, 1.0]}}, "r²SCAN+rVV10_in_the_middle": {"upward_polarisation_of_its_structure_at_no_field_uC_per_cm2": -68.8, "upward_displacement_field_uC_per_cm2": -65.6, "strain_across_the_film_percent": -1.4}, "r²SCAN+rVV10_cation_planes_from_the_bottom": {"height_A": [0.0, 1.84, 4.11, 6.02, 8.3, 10.22, 12.5, 14.42, 16.7, 18.62, 20.9, 22.81, 25.09, 27.0, 29.28, 31.18], "cations'_offset_above_their_layer's_anions_A": [-0.24, -0.36, -0.29, -0.37, -0.28, -0.38, -0.28, -0.38, -0.28, -0.38, -0.28, -0.37, -0.28, -0.37, -0.25, -0.43], "that_offset_in_the_bulk_A": [-0.36, -0.48, -0.36, -0.48, -0.36, -0.48, -0.36, -0.48, -0.36, -0.48, -0.36, -0.48, -0.36, -0.48, -0.36, -0.48], "states_at_the_Fermi_level_per_eV_and_cation": [0.32, 0.017, 0.025, 0.00076, 0.00044, 1.8e-05, 1.5e-05, 1.2e-06, 1.5e-06, 2.7e-06, 1.7e-05, 4.3e-05, 0.00035, 0.0013, 0.0096, 0.053], "cations'_mean_Bader_charge_e": [2.16, 1.39, 2.47, 1.4, 2.47, 1.4, 2.47, 1.4, 2.47, 1.41, 2.47, 1.41, 2.47, 1.41, 2.46, 1.32]}, "r²SCAN+rVV10_interfaces": {"bottom": {"outermost_cations_to_the_electrode's_first_plane_A": 1.76, "that_plane's_buckling_A": 0.0, "outermost_non-metals'_heights_beyond_those_cations_A": {"O": [-0.24, -0.24, -0.24, -0.24]}, "contacts_from_the_film_to_the_electrode": [{"pair": "O–Ni", "per_nm2": 12.6, "shortest_and_mean_A": [2.0, 2.0]}, {"pair": "Ti–Ni", "per_nm2": 12.6, "shortest_and_mean_A": [2.62, 2.64]}, {"pair": "Zr–Ni", "per_nm2": 12.6, "shortest_and_mean_A": [2.67, 2.69]}, {"pair": "Zr–Al", "per_nm2": 3.1, "shortest_and_mean_A": [3.08, 3.08]}, {"pair": "Ti–Al", "per_nm2": 3.1, "shortest_and_mean_A": [3.2, 3.2]}], "Bader_charge_of_the_electrode's_nearer_half_e_per_nm2": -0.46, "outermost_non-metals'_mean_Bader_charges_e": {"O": -1.25}, "search": "Of 8 structures relaxed on PET-MAD, no other was distinct and low enough to try in DFT."}, "top": {"outermost_cations_to_the_electrode's_first_plane_A": 2.38, "that_plane's_buckling_A": 0.24, "outermost_non-metals'_heights_beyond_those_cations_A": {"O": [0.37, 0.49]}, "contacts_from_the_film_to_the_electrode": [{"pair": "O–Ni", "per_nm2": 6.3, "shortest_and_mean_A": [1.83, 1.85]}, {"pair": "Pb–Ni", "per_nm2": 6.3, "shortest_and_mean_A": [2.54, 2.54]}], "Bader_charge_of_the_electrode's_nearer_half_e_per_nm2": 1.74, "outermost_non-metals'_mean_Bader_charges_e": {"O": -1.2}, "search": "PET-MAD relaxed 8 structures, and DFT tried 2. In J/m² over the chosen one, as the mean of both polarities, they had 0.00, 0.32 in r²SCAN+rVV10, roughly, and 0.00, 0.19 on PET-MAD."}}, "r²SCAN+rVV10_structure": {"formula": "O48Pb16Ti8Zr8Ni16Al12", "cell_A": [[5.64, 0.0, 0.0], [0.0, 5.64, 0.0], [1.41, 1.41, 43.884]], "only_these_atoms_are_printed": "those from 0.7 Å inside the outermost cations' planes to 3.7 Å outside", "atoms_x_y_z_A": "Al 5.59 2.77 -3.17; Al 2.76 2.76 -3.12; Al 5.58 5.58 -3.12; Al 2.77 5.59 -3.10; Ni 4.22 4.14 -1.76; Ni 4.22 1.40 -1.76; Ni 1.33 4.15 -1.76; Ni 1.32 1.40 -1.76; Zr 2.79 5.61 -0.02; Ti 5.61 2.79 0.02; O 4.25 1.43 0.24; O 4.24 4.15 0.24; O 1.33 4.15 0.24; O 1.33 1.43 0.24; Pb 0.15 0.36 31.18; Pb 3.18 2.97 31.18; O 2.80 5.62 31.55; O 5.49 2.67 31.66; Ni 2.76 5.58 33.41; Ni 5.56 2.74 33.49; Ni 5.53 5.52 33.65; Ni 2.70 2.71 33.65"}}, "notes_on_the_results": {"doubts": ["With the film polarised downwards, in r²SCAN+rVV10 a band edge at a face is past the Fermi level, so carriers have spilled into the film. "]}, "run_times": ["r²SCAN+rVV10 relaxation of the film's bulk crystal in VASP (10 atoms): 1,257 s on 32 vCPUs (AMD EPYC).", "r²SCAN+rVV10, PBEsol, LDA, RPBE, TASK band edges of the film's bulk crystal in VASP (10 atoms): 85 s on 32 vCPUs (Intel Xeon).", "r²SCAN+rVV10, HSE06 band edges of the film's bulk crystal in VASP (10 atoms): 693 s on 32 vCPUs (Intel Xeon).", "r²SCAN+rVV10 Berry phases and PBEsol optical permittivity of the film's bulk crystal in VASP (10 atoms): 936 s on 32 vCPUs (AMD EPYC).", "r²SCAN+rVV10 relaxation of an electrode's bulk crystal in VASP (2 atoms): 205 s on 16 vCPUs (AMD EPYC).", "search for an interface's structure with the learned potential PET-MAD, 4 runs (62 to 64 atoms): 29 to 47 s each on 8 vCPUs (AMD EPYC).", "first relaxation of a capacitor with the learned potential PET-MAD, 4 runs (72 to 108 atoms): 12 to 20 s each on 8 vCPUs (AMD EPYC).", "r²SCAN+rVV10 relaxation of a capacitor in VASP, with steps from PET-MAD, 5 runs (72 to 108 atoms): 1,113 to 8,688 s each on 32 vCPUs (AMD EPYC, Intel Xeon).", "r²SCAN+rVV10 single point of a capacitor in VASP, with Bader charges by critic2, 2 runs (108 atoms): 1,481 to 1,796 s each on 32 vCPUs (AMD EPYC, Intel Xeon).", "PBEsol, LDA, RPBE single points of a capacitor in VASP, 2 runs (108 atoms): 1,655 to 2,322 s each on 32 vCPUs (AMD EPYC, Intel Xeon).", "PBEsol single point of a capacitor in VASP, 2 runs (108 atoms): 1,619 to 2,200 s each on 32 vCPUs (AMD EPYC).", "r²SCAN+rVV10 single point of a capacitor with spin in VASP, 2 runs (108 atoms): 4,673 to 6,075 s each on 32 vCPUs (AMD EPYC).", "single points of a capacitor in VASP, with no result, 2 runs: 2,096 to 2,270 s each on 32 vCPUs (AMD EPYC, Intel Xeon).", "r²SCAN+rVV10 band edges and Berry phase of a crystal that repeats the film's middle in VASP, 2 runs (10 atoms): 84 to 128 s each on 32 vCPUs (AMD EPYC, Intel Xeon)."]}